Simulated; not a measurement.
{"formula": "Y4MgZn2Al", "space_group": "R-3m", "property": "optical response and colour of a metal", "method": {"name": "r²SCAN", "program": "dft", "known_error": "In our tests on 21 metals, its reflectance near 633 nm missed the measured one by 4 percentage points in the median, but by 19 to 28 in copper, TiN and AuAl₂, and in an earlier test by 38 in VN."}, "notes": ["The spectrum is that of independent particles, without local fields or spin–orbit coupling. The free electrons' damping isn't calculated, but taken as 0.1 eV. The transitions between bands are smeared by 0.1 eV, and their lifetimes, which would smooth peaks and dips, are left out.", "A reflectance is a flat surface's at normal incidence, and the colour is that of its mirror reflection in daylight. They and ε are means over polarisations. The film is free-standing and has that mean ε, and the sunlight is AM1.5G. The sphere is far smaller than the wavelength, and a value for a range is a mean over photon energy.", "The lowest plasmon is taken as the first energy at which ε₁ rises through zero with an ε₂ under 2, or under 5 if that zero is sharp. The strongest peak of energy loss can lie far higher. Over 8 eV ε₁ often grazes zero, so the plasmon can be many eV wide, and another zero could have counted. Its energy hasn't been tested against measurement."], "values": {"unscreened_plasma_energy_of_free_electrons_eV": 3.55, "least_unscreened_plasma_energy_over_polarisations_eV": 3.46, "polarisation_of_plasmon_and_onset": "none, as they are those of the mean ε", "lowest_plasmon_eV": 12.63, "interband_onset_eV": null, "reflectance_percent": {"450 nm": 53, "550 nm": 53, "633 nm": 50, "650 nm": 50}, "permittivity_at_633_nm": {"ε1": 4.7, "ε2": 20}, "interband_ε2": {"0.5 eV": 11, "0.75 eV": 8.2, "1 eV": 14, "1.25 eV": 19, "1.5 eV": 21, "2 eV": 20, "3 eV": 13, "5 eV": 4.5}, "colour_CIELAB": {"L*": 78, "a*": -2, "b*": 0, "C*": 2}, "sunlight_absorbed_by_an_opaque_piece_percent": 48, "daylight_through_a_10_nm_film_percent": 22, "width_of_hyperbolic_range_eV": 0.0, "absorption_of_a_small_sphere_in_water_um2_per_um3": {"400 to 700 nm": 15, "700 to 1350 nm": 5.3}, "mean_interband_ε2_from_800_to_2500_nm": 14}, "structure": {"cell": {"a": 5.143, "c": 25.265}, "sites": [["Y", "6c", 0, 0, 0.1285], ["Y", "6c", 0, 0, 0.3789], ["Mg", "3a", 0, 0, 0], ["Zn", "6c", 0, 0, 0.2568], ["Al", "3b", 0, 0, 0.5]], "relaxed_in": "r²SCAN", "starting_structure": "a calculated one from the Alexandria database"}, "ground_state": {"method": "r²SCAN", "program": "dft", "energy_above_hull_meV_per_atom": 34, "magnetic_order": "none"}, "notes_on_the_results": {"notes": ["The free electrons' plasma energy is 3.55 eV (3.6 across c and 3.5 along c). The mean ε₁ first rises through zero at 0.83 eV, but with an ε₂ of 11 that is too damped to count as a plasmon. The lowest zero that is sharp, or has little loss, is the plasmon at 12.63 eV.", "Up to 8 eV, the mean ε₂ of the transitions between bands has local peaks of 21 at 1.6 eV and 6.2 at 6.4 eV. It is already over 1 at 0.3 eV, the lowest energy that is looked at, so no onset is given. A clear window, in which it stays under 1 just above the plasmon, is looked for only where the plasmon lies under 5 eV.", "Between 0.5 and 5 eV, a small sphere of it in water absorbs with its most prominent peak at 4.88 eV, where its cross-section for each volume is 103 μm² per μm³ and ε is −2.3 + 4.5i for the polarisation that absorbs most. The sphere's plasmon needs ε₁ near −3.5 and a small ε₂.", "From 2.32 eV to 2.37 eV, ε₁ is negative for one polarisation and positive for another. But to count as hyperbolic it has to be larger in size than ε₂ in both, and no such range is 0.05 eV wide. Within that stretch it comes nearest at 2.34 eV, where ε is −0.37 + 20i across c and 0.42 + 20i along c."]}, "run_times": {"this_property": ["r²SCAN single point with independent-particle optics (8 atoms, 338 k-points, 169-point k-mesh for the optics, 117 bands, k·p interpolation between the k-points): 59 s on 4 vCPUs (AMD EPYC)."]}}